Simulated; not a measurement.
{"subject": "A step of wet etching: the Ge–Si bond of Ge(SiH₃)(OH)₂–SiH₃, attacked in water by H₂O₂, as an oxidant, with 6 further water molecules", "context": "The cluster is a free molecule that stands for one site of SiGe, with no lattice to hold it. The etchant is met in peroxide baths. Clusters and etchants are crossed systematically, so this needn't be a workable etch, and one step's rate isn't a film's etch rate.", "cluster_smiles": "[OH][Ge:1]([OH])([SiH3])[SiH3:2]", "etchant_smiles": "[OH:3][OH:4]", "numbered_atoms": "1 is the centre, 2 leaves it, and 3 or an atom like it attacks, and parts from 4. Protons on N, O, S and halogens are free to move, so the names are of the starting forms.", "total_charge": 0, "method": {"search": "A learned potential (OrbMol-v2), with a correction for the solvent that we fitted to DFT, searched at random for the complexes, intermediates and saddles, with protons passing directly or by way of the other molecules. It kept only paths on which the named etchant breaks the named bond, though a water may bind the centre too, and which leave the cluster's other bonds whole. So an attack by another of the molecules, on another bond or on a capping group may be faster. Most of that search ran on a quicker network that we taught to copy the potential, which then refined the lowest. A further search sought only a 1,2-shift, in which the oxidant's O binds one end of the bond, and the other end moves on to it as the oxidant splits. All structures are closed shells, so no path by way of radicals, or of the solid's own electrons and holes, was searched.", "structures_and_vibrations": "B3LYP-D4 in PySCF, in a C-PCM continuum of water with SMD's radii (but at least 2 Å for metals), then converged the lowest candidates, followed each saddle downhill to both its ends by relaxations in short steps, and gave the vibrations, by differences of its forces. Its basis is def2-SVP on H to F, and def2-TZVP on heavier atoms without the main groups' f functions, with diffuse functions on N, chalcogens and halogens. Every structure, vibration and energy here is from DFT or beyond. ", "energies": "Final energies are single points by PySCF, in the def2-TZVPD basis with density fitting, in SMD's continuum of water at 25 °C, with SMD18's radii for Br and I and at least 2 Å for each metal. Elements past Kr have def2's scalar-relativistic core potentials, and there is no other relativity, no spin–orbit coupling and no counterpoise correction. The second continuum is C-PCM, with 1.2 times the van der Waals radii (1.32 Å for H, and at least 2.4 Å for metals) and no surface tensions. The values in a vacuum are on the same structures. There most ions with two or more negative charges don't bind their last electrons, which only the basis holds in. CCSD(T) is a composite estimate of its basis limit in a vacuum, with ωB97M-V's solvation energy added: Hartree–Fock in quadruple zeta, MP2's correlation extrapolated from triple and quadruple zeta (both by PySCF), and Psi4's DLPNO-CCSD(T) less its local MP2 in triple zeta, with its normal cut-offs, but for a tight one on pairs and looser ones on triples. The bases are jun-cc-pV(n+d)Z for H, B to F and Al to Cl, cc-pwCVnZ for the d block, and aug-cc-pwCVnZ less its highest diffuse shell for the heavier p block, with core potentials from Cu on. The d block's outer cores and the heavier p block's d shells are correlated, and other cores are frozen. On 14 small reactions of ours, the local approximation was 0.014 eV (0.6% of their mean size) from canonical CCSD(T) on average, and at most 0.04 eV (3%), and bound every complex a little too weakly.", "charges_and_bond_orders": "Charges, Wiberg's bond orders (both in intrinsic atomic orbitals) and frontier levels are ωB97M-V's in SMD. Atoms are numbered by their lines in that point's own structure, and angles are in degrees.", "free_energies": "A free energy adds to each method's energy the zero-point and thermal terms of a rigid rotor and harmonic oscillator, with Grimme's free-rotor entropy for soft modes, at 1 mol/L. Each state is the lowest arrangement that was found for it, with no symmetry number or entropy of conformers, so values are for one bond. Changes of conformer and of hydrogen bonds, the moves of protons away from an intermediate's centre or within the reactants' and products' complexes, and a metal's uptake of water are all taken to be fast.", "barriers_and_rates": "The barrier is the largest rise in free energy along the path, from the separate reactants, their complex, or any intermediate that is reached before that rise's top. B3LYP-D4, with estimated thermal terms, judges which minima off the path are so reached. But where such a minimum seemed deep enough to raise the barrier, and its way in lay within about 30 kJ/mol of that top, ωB97M-V at 25 °C settles it for all methods. Every method's barrier is along the path that is lowest by ωB97M-V, which needn't be its own lowest. Rates are Eyring's, with no tunnelling or recrossing. The continuum is that of pure water at 25 °C at every temperature, which is a rough stand-in for a hot or concentrated bath, and its own entropy is counted in the energy. Bringing molecules together costs a gas's entropy here, so a barrier from the separate reactants probably grows too fast with temperature, by roughly 15 kJ/mol in 100 K, and these rates give no reliable activation energy."}, "known_errors": "These calculations missed their check against measurements, in every method. On 31 measured rates of molecules in water, ωB97M-V's barriers are 13 kJ/mol (17%) off on average, which is over a hundredfold in rate. It orders 49 of 53 clearly different pairs of molecules' rates rightly, but its differences are about as far off as the measured ones are large. Against 19 etch rates of Si, Ge and their compounds, each taken as one site's barrier, it's 27 kJ/mol (30%) off, and orders only 16 of 21 clear pairs rightly, so it doesn't predict selectivities. Its 22 activation energies are 30 kJ/mol (51%) too low on average. No molecule tested an oxidation, fluoride's attack on Si, or any bond of Si or Ge but Si–O, and nothing tested HfO₂, ZrO₂, a low-k film or any III–V compound but AlN. For bonds of Ge, ωB97M-V rightly makes SiGe slower than Si in TMAH, but with a barrier 40 kJ/mol (46%) too high. That of Ge in H₂O₂ is 57 (83%) too high, which wrongly makes it slower than Si there, though it really etches far faster. In our oxidations by peroxides, ωB97M-V is on average 14 kJ/mol (about 12% of the barrier) above CCSD(T) at 100 highest saddles whose O–O is over 1.7 Å, by up to 49, but on average level with it at 292 shorter ones. So a barrier with a long O–O is probably too high, and its choice between two mechanisms with unlike O–O lengths is unreliable. The products' complex is the lowest oxidised form that was found, which may lie further steps beyond the last saddle. In our own tests, three new searches in place of the one, with an earlier and less thorough way of following them up, moved 102 barriers by 4 kJ/mol (6%) on average, 13 of them by over 10, and by at most 26. Converging and vibrating the structures again in a triple-zeta basis on every atom moved 21 smaller cases' barriers by 1.2 kJ/mol (1.4%) on average, and by at most 4. The forces leave out the grid's response. Adding it, on a finer grid, moved 34 structures' free energies by 0.3 kJ/mol on average (0.4% of a typical barrier), and by at most 3.", "separate_reactants": {"about": "The zero of every level is the cluster alone at 1 mol/L, and the etchant together with its waters at 1 mol/L, each in the continuum.", "cluster": {"centre": "Ge2", "centre's_charge": 0.85, "centre's_neighbours": [{"atoms": "Ge2–Si5", "group": "SiH₃, which leaves", "length_ang": 2.409, "bond_order": 0.93, "charge": 0.41}, {"atoms": "Ge2–O1", "group": "OH", "length_ang": 1.83, "bond_order": 0.74, "charge": -0.89, "hydrogen_bonds_accepted": 0, "angle_from_the_leaving_atom": 109}, {"atoms": "Ge2–O3", "group": "OH", "length_ang": 1.83, "bond_order": 0.74, "charge": -0.89, "hydrogen_bonds_accepted": 0, "angle_from_the_leaving_atom": 110}, {"atoms": "Ge2–Si4", "group": "SiH₃", "length_ang": 2.398, "bond_order": 0.96, "charge": 0.44, "angle_from_the_leaving_atom": 123}], "highest_filled_eV": -9.511, "lowest_empty_eV": 0.824}, "etchant_with_its_waters": {"molecules": "H₂O₂ + 6 H₂O", "highest_filled_eV": -10.468}}, "mechanism": "oxidation in several steps", "lowest_path_found": [{"point": "the reactants' complex", "molecules": "GeSi₂H₈O₂ + H₂O₂ + 6 H₂O", "free_energy_at_25_C_kJ_per_mol": {"ωB97M-V": 16.3, "PBE0-D3(BJ)": 8.9, "r²SCAN-D4": 8.7, "LC-ωPBE-D3(BJ)": 16.8, "ωB97M-V in C-PCM": 13.1}, "energy_without_thermal_terms_by_ωB97M-V_kJ_per_mol": -51.0, "centre": "Ge2", "centre's_charge": 0.83, "centre's_neighbours": [{"atoms": "Ge2–Si5", "group": "SiH₃, which leaves", "length_ang": 2.397, "bond_order": 0.96, "charge": 0.44}, {"atoms": "Ge2–O1", "group": "OH", "length_ang": 1.826, "bond_order": 0.75, "charge": -0.85, "hydrogen_bonds_accepted": 1, "angle_from_the_leaving_atom": 103}, {"atoms": "Ge2–O3", "group": "OH", "length_ang": 1.827, "bond_order": 0.74, "charge": -0.85, "hydrogen_bonds_accepted": 1, "angle_from_the_leaving_atom": 104}, {"atoms": "Ge2–Si4", "group": "SiH₃", "length_ang": 2.408, "bond_order": 0.94, "charge": 0.42, "angle_from_the_leaving_atom": 122}]}, {"point": "saddle 1", "what": "Between the two ends of its descents, Si5–O7 forms, H23 moves from O7 to O10 and H27 moves from O10 to O9.", "unstable_mode_per_cm": "634i", "that_mode_mostly_changes": ["O9–H27", "O10–H27"], "free_energy_at_25_C_kJ_per_mol": {"ωB97M-V": 76.6, "PBE0-D3(BJ)": 67.9, "r²SCAN-D4": 57.3, "LC-ωPBE-D3(BJ)": 78.6, "ωB97M-V in C-PCM": 78.2}, "energy_without_thermal_terms_by_ωB97M-V_kJ_per_mol": 19.0, "note": "By ωB97M-V, with the thermal terms, it lies under a neighbouring minimum, and so is no barrier from that side.", "centre": "Ge2", "centre's_charge": 0.78, "centre's_neighbours": [{"atoms": "Ge2–Si5", "group": "SiH₃(O), which leaves", "length_ang": 2.415, "bond_order": 0.89, "charge": 0.57}, {"atoms": "Ge2–O1", "group": "OH", "length_ang": 1.866, "bond_order": 0.68, "charge": -0.82, "hydrogen_bonds_accepted": 2, "angle_from_the_leaving_atom": 110}, {"atoms": "Ge2–O3", "group": "OH", "length_ang": 1.852, "bond_order": 0.72, "charge": -0.82, "hydrogen_bonds_accepted": 1, "angle_from_the_leaving_atom": 105}, {"atoms": "Ge2–Si4", "group": "SiH₃", "length_ang": 2.419, "bond_order": 0.94, "charge": 0.41, "angle_from_the_leaving_atom": 123}], "other_changing_bonds": [{"atoms": "Si5–O7", "length_ang": 1.975, "bond_order": 0.31}, {"atoms": "O7–H23", "length_ang": 1.56, "bond_order": 0.17}, {"atoms": "O9–H27", "length_ang": 1.208, "bond_order": 0.42}, {"atoms": "O10–H23", "length_ang": 1.021, "bond_order": 0.67}, {"atoms": "O10–H27", "length_ang": 1.211, "bond_order": 0.42}]}, {"point": "intermediate 1", "what": "an intermediate with the bond whole", "molecules": "GeSi₂H₉O₄⁻ + H₃O⁺ + 5 H₂O", "free_energy_at_25_C_kJ_per_mol": {"ωB97M-V": 81.8, "PBE0-D3(BJ)": 74.9, "r²SCAN-D4": 65.1, "LC-ωPBE-D3(BJ)": 85.0, "ωB97M-V in C-PCM": 86.5}, "energy_without_thermal_terms_by_ωB97M-V_kJ_per_mol": 18.1, "centre": "Ge2", "centre's_charge": 0.77, "centre's_neighbours": [{"atoms": "Ge2–Si5", "group": "SiH₃(O), which leaves", "length_ang": 2.418, "bond_order": 0.89, "charge": 0.58}, {"atoms": "Ge2–O1", "group": "OH", "length_ang": 1.868, "bond_order": 0.67, "charge": -0.82, "hydrogen_bonds_accepted": 2, "angle_from_the_leaving_atom": 110}, {"atoms": "Ge2–O3", "group": "OH", "length_ang": 1.853, "bond_order": 0.71, "charge": -0.81, "hydrogen_bonds_accepted": 1, "angle_from_the_leaving_atom": 106}, {"atoms": "Ge2–Si4", "group": "SiH₃", "length_ang": 2.419, "bond_order": 0.94, "charge": 0.41, "angle_from_the_leaving_atom": 124}]}, {"point": "saddle 2", "what": "Between the two ends of its descents, H24 moves from O8 to O3.", "unstable_mode_per_cm": "449i", "that_mode_mostly_changes": ["O3–H24", "O8–H24"], "free_energy_at_25_C_kJ_per_mol": {"ωB97M-V": 78.2, "PBE0-D3(BJ)": 73.5, "r²SCAN-D4": 61.2, "LC-ωPBE-D3(BJ)": 83.9, "ωB97M-V in C-PCM": 91.6}, "energy_without_thermal_terms_by_ωB97M-V_kJ_per_mol": 18.8, "note": "By ωB97M-V, with the thermal terms, it lies under a neighbouring minimum, and so is no barrier from that side.", "centre": "Ge2", "centre's_charge": 0.72, "centre's_neighbours": [{"atoms": "Ge2–Si5", "group": "SiH₃(O), which leaves", "length_ang": 2.476, "bond_order": 0.79, "charge": 0.64}, {"atoms": "Ge2–O1", "group": "OH", "length_ang": 1.842, "bond_order": 0.74, "charge": -0.88, "hydrogen_bonds_accepted": 0, "angle_from_the_leaving_atom": 108}, {"atoms": "Ge2–O3", "group": "OH", "length_ang": 1.919, "bond_order": 0.6, "charge": -0.75, "hydrogen_bonds_accepted": 2, "angle_from_the_leaving_atom": 109}, {"atoms": "Ge2–Si4", "group": "SiH₃", "length_ang": 2.415, "bond_order": 0.95, "charge": 0.42, "angle_from_the_leaving_atom": 133}], "other_changing_bonds": [{"atoms": "O3–H24", "length_ang": 1.26, "bond_order": 0.38}, {"atoms": "O8–H24", "length_ang": 1.161, "bond_order": 0.47}]}, {"point": "intermediate 2", "what": "an intermediate with the bond whole", "molecules": "GeSi₂H₁₀O₄ + 6 H₂O", "free_energy_at_25_C_kJ_per_mol": {"ωB97M-V": 38.1, "PBE0-D3(BJ)": 47.3, "r²SCAN-D4": 41.8, "LC-ωPBE-D3(BJ)": 64.4, "ωB97M-V in C-PCM": 35.3}, "energy_without_thermal_terms_by_ωB97M-V_kJ_per_mol": -26.5, "centre": "Ge2", "centre's_charge": 0.5, "centre's_neighbours": [{"atoms": "Ge2–Si5", "group": "SiH₃(O), which leaves", "length_ang": 2.965, "bond_order": 0.34, "charge": 0.86}, {"atoms": "Ge2–O1", "group": "OH₂", "length_ang": 2.068, "bond_order": 0.47, "charge": -0.7, "hydrogen_bonds_accepted": 0, "angle_from_the_leaving_atom": 100}, {"atoms": "Ge2–O3", "group": "OH", "length_ang": 1.876, "bond_order": 0.75, "charge": -0.86, "hydrogen_bonds_accepted": 1, "angle_from_the_leaving_atom": 112}, {"atoms": "Ge2–Si4", "group": "SiH₃", "length_ang": 2.471, "bond_order": 0.97, "charge": 0.35, "angle_from_the_leaving_atom": 148}]}, {"point": "held point 1", "what": "No lower saddle was found for this part, in which Ge2–Si5 breaks. In its place this is the structure relaxed with Ge2–Si5 held apart, from which DFT falls to the bonded side when it's let go.", "force_left_on_that_bond_eV_per_ang": 0.12, "free_energy_at_25_C_kJ_per_mol": {"ωB97M-V": 44.9, "PBE0-D3(BJ)": 62.6, "r²SCAN-D4": 59.0, "LC-ωPBE-D3(BJ)": 75.5, "ωB97M-V in C-PCM": 45.1}, "energy_without_thermal_terms_by_ωB97M-V_kJ_per_mol": 0.6, "centre": "Ge2", "centre's_charge": 0.4, "centre's_neighbours": [{"atoms": "Ge2–Si5", "group": "SiH₃(O), which leaves", "length_ang": 3.906, "bond_order": 0.06, "charge": 0.97}, {"atoms": "Ge2–O1", "group": "OH", "length_ang": 1.891, "bond_order": 0.74, "charge": -0.86, "hydrogen_bonds_accepted": 1, "angle_from_the_leaving_atom": 105}, {"atoms": "Ge2–O3", "group": "OH₂", "length_ang": 2.1, "bond_order": 0.46, "charge": -0.7, "hydrogen_bonds_accepted": 0, "angle_from_the_leaving_atom": 98}, {"atoms": "Ge2–Si4", "group": "SiH₃", "length_ang": 2.496, "bond_order": 0.98, "charge": 0.33, "angle_from_the_leaving_atom": 158}], "other_imaginary_modes_counted_as_real_per_cm": ["84i"]}, {"point": "intermediate 3", "what": "an intermediate with the bond broken and nothing in its place", "molecules": "GeSiH₆O₂ + SiH₄O₂ + 6 H₂O", "free_energy_at_25_C_kJ_per_mol": {"ωB97M-V": 26.7, "PBE0-D3(BJ)": 39.9, "r²SCAN-D4": 32.8, "LC-ωPBE-D3(BJ)": 58.6, "ωB97M-V in C-PCM": 22.3}, "energy_without_thermal_terms_by_ωB97M-V_kJ_per_mol": -37.8, "centre": "Ge2", "centre's_charge": 0.41, "centre's_neighbours": [{"atoms": "Ge2–Si5", "group": "SiH₃(O), which leaves", "length_ang": 4.095, "bond_order": 0, "charge": 1.0}, {"atoms": "Ge2–O1", "group": "OH", "length_ang": 1.935, "bond_order": 0.66, "charge": -0.82, "hydrogen_bonds_accepted": 2, "angle_from_the_leaving_atom": 75}, {"atoms": "Ge2–O3", "group": "OH₂", "length_ang": 2.05, "bond_order": 0.5, "charge": -0.69, "hydrogen_bonds_accepted": 0, "angle_from_the_leaving_atom": 101}, {"atoms": "Ge2–Si4", "group": "SiH₃", "length_ang": 2.504, "bond_order": 0.98, "charge": 0.31, "angle_from_the_leaving_atom": 165}]}, {"point": "saddle 3", "what": "Between the two ends of its descents, Ge2–O7 forms, O6–O7 breaks, H14 moves from O1 to O11 and H30 moves from O11 to O6.", "unstable_mode_per_cm": "153i", "that_mode_mostly_changes": ["Ge2–O7", "O6–O7", "O6–H30"], "free_energy_at_25_C_kJ_per_mol": {"ωB97M-V": 74.1, "PBE0-D3(BJ)": 73.3, "r²SCAN-D4": 49.3, "LC-ωPBE-D3(BJ)": 105.7, "ωB97M-V in C-PCM": 70.0}, "energy_without_thermal_terms_by_ωB97M-V_kJ_per_mol": 17.8, "centre": "Ge2", "centre's_charge": 0.58, "centre's_neighbours": [{"atoms": "Ge2–Si5", "group": "SiH₃(O), which leaves", "length_ang": 2.838, "bond_order": 0.35, "charge": 0.86}, {"atoms": "Ge2–O1", "group": "OH₂", "length_ang": 2.012, "bond_order": 0.51, "charge": -0.69, "hydrogen_bonds_accepted": 0, "angle_from_the_leaving_atom": 100}, {"atoms": "Ge2–O3", "group": "OH", "length_ang": 1.867, "bond_order": 0.74, "charge": -0.84, "hydrogen_bonds_accepted": 1, "angle_from_the_leaving_atom": 125}, {"atoms": "Ge2–Si4", "group": "SiH₃", "length_ang": 2.456, "bond_order": 0.94, "charge": 0.36, "angle_from_the_leaving_atom": 132}, {"atoms": "Ge2–O7", "group": "O(O)(Si)", "length_ang": 2.64, "bond_order": 0.13, "charge": -0.54, "hydrogen_bonds_accepted": 1, "angle_from_the_leaving_atom": 37}], "other_changing_bonds": [{"atoms": "O6–O7", "length_ang": 1.554, "bond_order": 0.89}, {"atoms": "O6–H30", "length_ang": 1.953, "bond_order": 0.05}], "other_imaginary_modes_counted_as_real_per_cm": ["41i"]}, {"point": "the products' complex", "molecules": "GeSi₂H₈O₃ + 7 H₂O", "free_energy_at_25_C_kJ_per_mol": {"ωB97M-V": -439.1, "PBE0-D3(BJ)": -422.3, "r²SCAN-D4": -435.3, "LC-ωPBE-D3(BJ)": -433.5, "ωB97M-V in C-PCM": -444.1}, "energy_without_thermal_terms_by_ωB97M-V_kJ_per_mol": -500.6, "centre": "Ge2", "centre's_charge": 1.32, "centre's_neighbours": [{"atoms": "Ge2–Si5", "group": "SiH₃(O), which leaves", "length_ang": 3.218, "bond_order": 0, "charge": 1.02}, {"atoms": "Ge2–O1", "group": "OH", "length_ang": 1.796, "bond_order": 0.75, "charge": -0.86, "hydrogen_bonds_accepted": 1}, {"atoms": "Ge2–O3", "group": "OH", "length_ang": 1.801, "bond_order": 0.75, "charge": -0.86, "hydrogen_bonds_accepted": 1}, {"atoms": "Ge2–Si4", "group": "SiH₃", "length_ang": 2.394, "bond_order": 0.91, "charge": 0.43}, {"atoms": "Ge2–O7", "group": "O(Si)", "length_ang": 1.79, "bond_order": 0.73, "charge": -0.97, "hydrogen_bonds_accepted": 0}], "imaginary_modes_counted_as_real_per_cm": ["20i"]}], "barrier": {"at_25_C_kJ_per_mol": {"ωB97M-V": 81.8, "PBE0-D3(BJ)": 74.9, "r²SCAN-D4": 65.1, "LC-ωPBE-D3(BJ)": 105.7, "ωB97M-V in C-PCM": 91.6}, "range_over_the_methods_kJ_per_mol": 40.6, "that_range_as_percent_of_ωB97M-V's_barrier": 50, "by_ωB97M-V_it_runs": "from the separate reactants to intermediate 1", "its_parts_by_ωB97M-V_kJ_per_mol": {"energy_in_a_vacuum": 24.8, "the_continuum": -6.7, "zero_point_energy": 6.5, "thermal_enthalpy": -2.4, "minus_T_times_entropy": 59.6}, "the_same_rise_by_the_structures'_B3LYP-D4_kJ_per_mol": 74.0}, "rates": [{"celsius": 25, "barrier_by_ωB97M-V_kJ_per_mol": 81.8, "log10_of_the_rate_per_second_with_1_mol_per_L_of_etchant": {"ωB97M-V": -1.5, "PBE0-D3(BJ)": -0.3, "r²SCAN-D4": 1.4, "LC-ωPBE-D3(BJ)": -5.7, "ωB97M-V in C-PCM": -3.3}, "log10_of_the_dilute_rate_constant_from_the_separate_reactants_by_ωB97M-V_L_per_mol_s": -1.5}, {"celsius": 80, "barrier_by_ωB97M-V_kJ_per_mol": 93.3, "log10_of_the_rate_per_second_with_1_mol_per_L_of_etchant": {"ωB97M-V": -0.9, "PBE0-D3(BJ)": 0.1, "r²SCAN-D4": 1.5, "LC-ωPBE-D3(BJ)": -4.3, "ωB97M-V in C-PCM": -2.4}}], "another_path": {"mechanism": "oxidation in several steps", "points": ["the reactants' complex", {"point": "saddle 4", "what": "Between the two ends of its descents, Si5–O7 forms, H23 moves from O7 to O10, H27 moves from O10 to O9 and H35 moves from O9 to O1.", "unstable_mode_per_cm": "586i", "that_mode_mostly_changes": ["O10–H27", "O9–H27"], "free_energy_at_25_C_kJ_per_mol": {"ωB97M-V": 82.3, "PBE0-D3(BJ)": 74.1, "r²SCAN-D4": 62.4, "LC-ωPBE-D3(BJ)": 83.5, "ωB97M-V in C-PCM": 88.0}, "energy_without_thermal_terms_by_ωB97M-V_kJ_per_mol": 27.3, "centre": "Ge2", "centre's_charge": 0.79, "centre's_neighbours": [{"atoms": "Ge2–Si5", "group": "SiH₃(O), which leaves", "length_ang": 2.429, "bond_order": 0.87, "charge": 0.55}, {"atoms": "Ge2–O1", "group": "OH", "length_ang": 1.868, "bond_order": 0.66, "charge": -0.83, "hydrogen_bonds_accepted": 1, "angle_from_the_leaving_atom": 113}, {"atoms": "Ge2–O3", "group": "OH", "length_ang": 1.837, "bond_order": 0.75, "charge": -0.89, "hydrogen_bonds_accepted": 0, "angle_from_the_leaving_atom": 110}, {"atoms": "Ge2–Si4", "group": "SiH₃", "length_ang": 2.414, "bond_order": 0.95, "charge": 0.41, "angle_from_the_leaving_atom": 125}], "other_changing_bonds": [{"atoms": "O1–H35", "length_ang": 1.501, "bond_order": 0.21}, {"atoms": "Si5–O7", "length_ang": 1.955, "bond_order": 0.32}, {"atoms": "O9–H27", "length_ang": 1.179, "bond_order": 0.45}, {"atoms": "O9–H35", "length_ang": 1.04, "bond_order": 0.63}, {"atoms": "O10–H27", "length_ang": 1.241, "bond_order": 0.39}]}, "intermediate 2", "held point 1", "intermediate 3", "saddle 3", "the products' complex"], "barrier_at_25_C_kJ_per_mol": {"ωB97M-V": 82.3, "PBE0-D3(BJ)": 74.1, "r²SCAN-D4": 62.4, "LC-ωPBE-D3(BJ)": 105.7, "ωB97M-V in C-PCM": 88.0}}, "rival_saddles": [{"between_the_same_states_as": "saddle 3", "point": "saddle 5", "what": "Between the two ends of its descents, Ge2–O7 forms, O6–O7 breaks, H14 moves from O1 to O11 and H30 moves from O11 to O6.", "unstable_mode_per_cm": "311i", "that_mode_mostly_changes": ["O6–O7", "Ge2–O7"], "free_energy_at_25_C_kJ_per_mol": {"ωB97M-V": 75.8, "PBE0-D3(BJ)": 76.7, "r²SCAN-D4": 48.0, "LC-ωPBE-D3(BJ)": 113.0, "ωB97M-V in C-PCM": 76.3}, "energy_without_thermal_terms_by_ωB97M-V_kJ_per_mol": 20.0, "centre": "Ge2", "centre's_charge": 0.54, "centre's_neighbours": [{"atoms": "Ge2–Si5", "group": "SiH₃(O), which leaves", "length_ang": 3.058, "bond_order": 0.21, "charge": 0.9}, {"atoms": "Ge2–O1", "group": "OH₂", "length_ang": 2.045, "bond_order": 0.47, "charge": -0.67, "hydrogen_bonds_accepted": 1, "angle_from_the_leaving_atom": 106}, {"atoms": "Ge2–O3", "group": "OH", "length_ang": 1.874, "bond_order": 0.74, "charge": -0.84, "hydrogen_bonds_accepted": 1, "angle_from_the_leaving_atom": 118}, {"atoms": "Ge2–Si4", "group": "SiH₃", "length_ang": 2.472, "bond_order": 0.94, "charge": 0.35, "angle_from_the_leaving_atom": 138}, {"atoms": "Ge2–O7", "group": "O(O)(Si)", "length_ang": 2.611, "bond_order": 0.15, "charge": -0.55, "hydrogen_bonds_accepted": 1, "angle_from_the_leaving_atom": 34}], "other_changing_bonds": [{"atoms": "O1–H14", "length_ang": 1.02, "bond_order": 0.67}, {"atoms": "O6–O7", "length_ang": 1.586, "bond_order": 0.87}, {"atoms": "O6–H30", "length_ang": 1.956, "bond_order": 0.05}], "other_imaginary_modes_counted_as_real_per_cm": ["40i"]}], "net_reaction": {"about": "That bond's reaction with the neutral reagent, between separate molecules in the continuum with no explicit water, each at 1 mol/L but for water, which is pure. The path's own products may differ from these, as by taking up water. Against eight measured equilibria, ωB97M-V's net reactions are 28 kJ/mol (109%) too favourable for the four in which HF replaces a borate's OH, and 6 (47%) off on average for the rest.", "smiles": "OO + [OH][Ge]([OH])([SiH3])[SiH3] >> O + [OH][Ge]([OH])([SiH3])[O][SiH3]", "free_energy_at_25_C_kJ_per_mol": {"ωB97M-V": -456.6, "PBE0-D3(BJ)": -434.8, "r²SCAN-D4": -448.8, "LC-ωPBE-D3(BJ)": -449.6, "CCSD(T)": -465.3, "ωB97M-V in C-PCM": -457.1}, "energy_without_thermal_terms_by_ωB97M-V_kJ_per_mol": -472.5}, "other_saddles_or_held_points": {"about": "These are the structures' own B3LYP-D4 energies, with no thermal terms, above the reactants' complex. None is on the paths above.", "list": [{"between": ["the products' complex", "intermediate 1"], "is_a_saddle": true, "energy_kJ_per_mol": 73.6, "changing_bonds_ang": ["Ge–Si 2.76", "Ge–O 2.74", "O–O 1.61", "O–H 1.03", "O–H 1.54"]}, {"between": ["the products' complex", "an adduct"], "is_a_saddle": true, "energy_kJ_per_mol": 116.6, "changing_bonds_ang": ["Ge–Si 2.50", "Ge–O 2.04", "Si–O 2.40", "O–O 1.65", "O–H 1.05", "O–H 1.47"]}, {"between": ["the reactants' complex", "the products' complex"], "is_a_saddle": true, "energy_kJ_per_mol": 125.2, "changing_bonds_ang": ["Ge–Si 2.50", "Ge–O 2.06", "Si–O 2.55", "O–O 1.65"]}]}, "starts_in_the_search": 14859, "series": ["Ge–SiH₃, with OH or SiH₃ on the centre, in which what changes is the number of SiH₃ groups on the centre", "Ge(SiH₃)–SiH₃, with H or OH on the centre, in which what changes is the number of OH groups on the centre", "Ge(SiH₃)–SiH₃, with OH or F on the centre, in which what changes is the number of F groups on the centre", "M(OH)₂ with two M′H₃ groups, one of which leaves, in which what changes is the elements M and M′", "Ge(SiH₃)(OH)₂–SiH₃ with each etchant"], "structures_ang": {"the separate cluster": ["O -0.869 -1.745 0.795", "Ge -0.064 -0.153 0.389", "O 0.074 0.758 1.970", "Si 2.197 -0.765 -0.128", "Si -1.464 1.079 -1.136", "H -1.830 -1.659 0.901", "H -0.764 1.171 2.234", "H 2.761 -1.532 1.010", "H 2.994 0.466 -0.354", "H 2.204 -1.599 -1.355", "H -0.835 2.392 -1.423", "H -1.609 0.303 -2.392", "H -2.795 1.282 -0.510"], "the reactants' complex": ["O 0.722 -1.583 0.625", "Ge -0.254 -0.679 1.875", "O -1.388 0.431 0.970", "Si 1.227 0.626 3.254", "Si -1.702 -2.363 2.777", "O 0.493 -1.248 -3.671", "O 1.003 -0.001 -3.158", "O 2.466 -0.115 -0.881", "O -0.277 2.625 -0.226", "O -1.162 1.398 -2.561", "O 2.426 2.554 -0.270", "O -0.682 -2.392 -1.576", "O -2.671 -0.505 -1.186", "H 1.404 -1.030 0.169", "H -0.952 1.242 0.605", "H 2.215 1.336 2.407", "H 0.426 1.606 4.029", "H 1.933 -0.290 4.184", "H -2.505 -2.937 1.668", "H -0.885 -3.427 3.411", "H -2.603 -1.756 3.788", "H 0.094 -1.691 -2.860", "H 0.173 0.541 -2.969", "H 3.323 -0.532 -1.058", "H 1.971 -0.138 -1.742", "H -0.588 3.501 0.045", "H 0.717 2.665 -0.204", "H -1.797 0.745 -2.189", "H -0.868 1.916 -1.776", "H 2.536 1.589 -0.457", "H 2.795 2.679 0.618", "H -1.495 -1.845 -1.491", "H -0.167 -2.163 -0.762", "H -2.301 -0.183 -0.319", "H -3.630 -0.570 -1.069"], "saddle 1": ["O 1.891 0.101 -0.967", "Ge 0.531 0.976 -1.898", "O 0.101 2.372 -0.758", "Si 1.542 1.966 -3.860", "Si -1.444 -0.411 -1.978", "O 0.540 -2.290 -0.947", "O -0.666 -1.572 -0.583", "O 1.888 2.217 2.804", "O -0.513 1.767 1.735", "O -0.510 -0.649 1.821", "O 2.359 -0.253 1.737", "O -2.669 -1.918 2.739", "O -2.408 -3.390 0.451", "H 2.776 0.250 -1.335", "H 0.769 3.076 -0.739", "H 0.525 2.775 -4.576", "H 2.679 2.836 -3.463", "H 2.033 0.885 -4.752", "H -1.362 -1.567 -2.914", "H -2.493 -0.287 -0.920", "H -2.098 0.572 -2.973", "H 1.219 -1.571 -0.929", "H -0.530 -1.006 0.865", "H 2.188 1.327 2.482", "H 1.508 -0.632 2.023", "H -0.329 2.013 0.776", "H -0.552 0.560 1.781", "H -1.306 -1.055 2.272", "H 1.960 2.180 3.770", "H 2.212 -0.088 0.775", "H -1.784 -2.763 0.000", "H -2.675 -2.529 1.957", "H -2.514 -2.486 3.508", "H -3.187 -3.428 -0.125", "H 0.324 2.022 2.222"], "intermediate 1": ["O 1.413 -0.471 -0.707", "Ge 0.035 0.387 -1.631", "O -0.338 1.828 -0.528", "Si 1.013 1.362 -3.617", "Si -1.953 -0.991 -1.626", "O 0.034 -2.837 -0.591", "O -1.170 -2.111 -0.224", "O 1.476 1.982 2.633", "O -0.960 1.430 1.866", "O -0.920 -1.115 2.183", "O 1.852 -0.593 2.012", "O 1.807 3.318 0.213", "O -2.837 -4.143 0.528", "H 2.285 -0.369 -1.120", "H 0.451 2.415 -0.387", "H 0.009 2.238 -4.271", "H 2.204 2.168 -3.244", "H 1.418 0.288 -4.559", "H -1.904 -2.164 -2.544", "H -2.985 -0.825 -0.556", "H -2.617 -0.023 -2.631", "H 0.713 -2.118 -0.597", "H -1.031 -1.535 1.272", "H 1.755 1.033 2.492", "H 0.972 -0.914 2.297", "H -0.771 1.570 0.838", "H -1.013 0.415 2.019", "H -1.574 -1.530 2.765", "H 1.758 2.230 3.527", "H 1.747 -0.529 1.032", "H -2.242 -3.410 0.228", "H 1.834 2.911 1.109", "H 2.634 3.046 -0.214", "H -3.000 -4.667 -0.270", "H -0.096 1.725 2.302"], "saddle 2": ["O -0.241 -1.657 -1.857", "Ge -0.310 0.116 -1.360", "O -1.085 -0.015 0.391", "Si -2.213 0.851 -2.652", "Si 2.016 0.939 -1.153", "O 0.190 3.038 -1.030", "O 1.399 2.511 -0.422", "O 0.502 -0.232 2.205", "O -1.638 2.647 0.961", "O 2.035 -2.003 0.895", "O -2.525 -2.228 0.727", "O 1.359 2.238 2.283", "O -0.219 -3.682 1.034", "H 0.627 -2.034 -1.640", "H -1.722 -0.784 0.471", "H -2.822 2.050 -2.021", "H -3.242 -0.219 -2.743", "H -1.773 1.206 -4.027", "H 3.056 1.117 -0.080", "H 2.418 1.449 -2.494", "H 2.417 -0.558 -1.389", "H -0.470 2.981 -0.288", "H 1.194 -0.847 1.839", "H -0.273 -0.136 1.347", "H 0.912 0.689 2.300", "H -1.623 1.670 0.847", "H -2.520 2.920 0.667", "H 2.859 -2.362 1.261", "H 2.279 -1.618 0.028", "H -2.970 -2.516 -0.084", "H -1.725 -2.810 0.802", "H 1.370 2.426 1.307", "H 2.275 2.360 2.575", "H -0.122 -4.387 0.376", "H 0.582 -3.122 0.926"], "intermediate 2": ["O 1.410 -0.325 1.127", "Ge -0.455 -1.071 1.618", "O -1.408 0.521 1.346", "Si -0.123 -0.707 4.039", "Si -0.842 -2.986 -0.612", "O -0.984 -3.348 -3.192", "O -1.047 -4.097 -1.945", "O 0.317 2.878 -1.100", "O 1.567 0.436 -1.435", "O 2.107 1.799 2.502", "O -1.877 1.098 -1.369", "O -0.359 -0.546 -3.121", "O -0.185 2.914 1.654", "H 1.477 -0.089 0.158", "H -1.654 0.610 0.397", "H -1.201 -1.410 4.795", "H 1.170 -1.277 4.519", "H -0.165 0.724 4.458", "H -1.985 -2.067 -0.780", "H 0.487 -2.405 -0.882", "H -0.932 -4.009 0.448", "H -1.899 -3.420 -3.523", "H 2.865 2.265 2.116", "H 0.591 3.560 -1.731", "H -1.453 0.455 -1.976", "H 2.449 0.328 -1.823", "H 0.938 0.003 -2.065", "H 1.304 2.331 2.239", "H 0.904 2.102 -1.266", "H -1.232 1.836 -1.335", "H -0.671 2.046 1.625", "H -0.543 -1.504 -3.213", "H -0.324 -0.199 -4.026", "H 0.022 3.075 0.708", "H 1.732 0.481 1.643"], "held point 1": ["O 2.000 0.572 1.362", "Ge 0.437 -0.245 2.044", "O -0.838 1.361 1.591", "Si 0.787 0.626 4.358", "Si -0.766 -2.672 -0.769", "O -0.946 -2.476 -3.327", "O -1.209 -3.412 -2.249", "O -3.679 -4.648 -2.871", "O 2.420 -0.118 -1.317", "O 2.668 3.084 1.856", "O -1.609 1.482 -0.948", "O 0.057 0.228 -2.765", "O 0.078 3.769 2.203", "H 2.134 0.315 0.420", "H -1.117 1.371 0.629", "H -0.484 0.620 5.145", "H 1.724 -0.271 5.103", "H 1.351 2.004 4.480", "H -1.548 -1.431 -0.627", "H 0.686 -2.414 -0.805", "H -1.149 -3.711 0.208", "H -0.271 -2.954 -3.847", "H 3.077 3.449 1.057", "H -4.346 -3.945 -2.864", "H -1.034 1.016 -1.601", "H 2.596 -1.070 -1.331", "H 1.593 -0.014 -1.841", "H 1.053 3.632 2.061", "H -2.842 -4.194 -2.642", "H -2.485 1.081 -1.055", "H -0.511 2.287 1.808", "H -0.294 -0.630 -3.077", "H 0.194 0.755 -3.568", "H -0.189 4.427 1.543", "H 2.459 2.128 1.635"], "intermediate 3": ["O 0.951 0.456 -1.730", "Ge -0.885 0.998 -2.016", "O -1.212 1.247 -0.008", "Si -0.363 3.438 -2.230", "Si -0.942 -3.085 -2.338", "O 0.176 -3.371 -0.065", "O -1.032 -2.830 -0.666", "O -1.171 -1.302 3.569", "O 0.763 2.158 1.420", "O -2.172 -1.017 1.020", "O 1.546 -1.218 0.375", "O 1.169 -0.129 2.894", "O 2.760 1.980 -0.482", "H 1.170 -0.246 -2.363", "H -1.563 0.414 0.419", "H -1.613 4.256 -2.302", "H 0.468 4.049 -1.148", "H 0.364 3.706 -3.510", "H -0.792 -4.534 -2.597", "H -2.241 -2.572 -2.820", "H 0.202 -2.337 -2.903", "H 0.703 -2.522 0.141", "H -1.818 -1.708 0.411", "H -1.729 -0.787 4.171", "H 1.414 -0.809 1.261", "H -0.443 1.600 0.559", "H 1.526 2.173 0.791", "H -3.137 -1.068 0.942", "H -1.603 -1.224 2.685", "H 1.281 -0.544 -0.296", "H 2.917 2.797 -0.977", "H 1.851 -0.263 3.568", "H 0.338 -0.545 3.247", "H 2.160 1.432 -1.055", "H 0.955 1.409 2.031"], "saddle 3": ["O 1.136 -0.066 -1.394", "Ge -0.824 0.196 -1.763", "O -1.251 1.303 -0.321", "Si -0.477 1.980 -3.415", "Si -1.624 -2.511 -2.056", "O -0.550 -3.349 0.372", "O -0.913 -2.134 -0.527", "O 0.675 0.101 2.523", "O 0.735 2.461 1.029", "O -1.850 -0.628 1.634", "O 1.750 -1.606 0.635", "O 1.282 0.135 5.212", "O 2.577 2.073 -0.907", "H 1.352 -0.695 -0.626", "H -1.610 0.754 0.408", "H -1.802 2.475 -3.881", "H 0.278 3.138 -2.860", "H 0.260 1.471 -4.604", "H -1.726 -3.996 -1.831", "H -3.018 -2.075 -2.307", "H -0.785 -2.400 -3.276", "H -0.647 -4.109 -0.235", "H -1.679 -1.292 0.933", "H 0.761 0.984 2.094", "H -0.257 -0.163 2.344", "H -0.043 2.129 0.496", "H 1.984 2.394 -0.181", "H -2.658 -0.910 2.087", "H 1.432 -1.030 1.375", "H 1.107 -2.342 0.603", "H 1.709 0.756 -1.264", "H 1.035 0.152 4.256", "H 0.670 0.756 5.635", "H 2.512 2.741 -1.607", "H 0.460 3.307 1.414"], "the products' complex": ["O 1.596 0.737 -1.061", "Ge -0.168 0.872 -1.375", "O -1.014 1.261 0.167", "Si -0.772 2.447 -3.073", "Si -1.826 -1.763 -2.188", "O -1.197 -3.376 1.173", "O -0.539 -0.841 -1.736", "O 0.817 0.063 3.052", "O 0.580 2.644 1.893", "O -1.550 -0.795 1.854", "O 2.302 -1.008 0.953", "O 1.288 -3.360 0.101", "O 2.545 3.040 0.026", "H 2.067 -0.391 0.220", "H -1.209 0.462 0.727", "H -2.229 2.325 -3.311", "H -0.425 3.797 -2.573", "H -0.003 2.117 -4.294", "H -2.931 -1.654 -1.203", "H -2.331 -1.331 -3.517", "H -1.368 -3.169 -2.266", "H -1.808 -3.777 0.538", "H -1.477 -1.747 1.571", "H 0.806 1.009 2.791", "H -0.054 -0.271 2.737", "H -0.079 2.238 1.273", "H 1.867 3.046 0.744", "H -2.403 -0.716 2.307", "H 1.812 -0.654 1.734", "H 1.685 -2.511 0.440", "H 1.980 1.600 -0.748", "H 1.857 -4.063 0.448", "H -0.299 -3.427 0.750", "H 2.365 3.833 -0.501", "H 0.114 3.363 2.346"], "saddle 4": ["O 0.461 2.170 -0.444", "Ge 0.353 1.290 -2.087", "O -0.526 2.595 -3.034", "Si 2.602 1.404 -2.957", "Si -1.012 -0.717 -1.988", "O 1.371 -1.361 -0.535", "O -0.064 -1.245 -0.363", "O 1.274 0.233 3.473", "O -1.563 1.959 1.068", "O -0.945 -0.234 1.860", "O 2.290 0.713 1.001", "O -2.660 -2.202 2.346", "O -1.109 -3.580 0.563", "H 1.153 1.746 0.120", "H -1.462 2.368 -3.154", "H 3.556 0.877 -1.948", "H 2.708 0.583 -4.191", "H 2.968 2.809 -3.281", "H -0.434 -1.907 -2.676", "H -2.176 -0.864 -1.058", "H -1.848 -0.221 -3.193", "H 1.724 -0.632 0.039", "H -0.521 -0.625 1.023", "H 0.403 0.051 3.054", "H 3.239 0.907 0.983", "H -2.376 1.930 0.536", "H -1.348 0.880 1.490", "H -1.676 -0.876 2.103", "H 1.133 1.022 4.018", "H 2.042 0.592 1.954", "H -0.413 -4.102 0.991", "H -3.545 -2.092 1.965", "H -2.177 -2.799 1.717", "H -0.649 -2.779 0.197", "H -0.774 2.109 0.408"], "saddle 5": ["O 1.177 0.173 -0.462", "Ge -0.684 0.248 -1.306", "O -1.494 1.335 -0.011", "Si -0.064 2.075 -2.851", "Si -1.620 -2.657 -1.497", "O -0.305 -3.283 0.823", "O -0.685 -2.098 -0.160", "O -0.187 0.566 3.309", "O 0.021 2.806 1.603", "O -2.212 -0.685 1.838", "O 1.364 -1.117 1.790", "O 2.606 -1.604 -2.178", "O 2.301 2.444 0.204", "H 1.225 -0.360 0.408", "H -1.929 0.755 0.649", "H 1.071 1.668 -3.726", "H -1.223 2.376 -3.738", "H 0.319 3.342 -2.164", "H -1.812 -4.094 -1.169", "H -2.965 -2.047 -1.588", "H -0.912 -2.600 -2.795", "H 0.459 -3.665 0.353", "H -1.750 -1.307 1.239", "H -0.096 1.416 2.823", "H -0.997 0.161 2.931", "H -0.587 2.341 0.957", "H 1.521 2.759 0.730", "H -3.062 -1.098 2.049", "H 0.858 -0.534 2.411", "H 0.804 -1.909 1.667", "H 1.645 1.049 -0.275", "H 2.152 -0.974 -1.581", "H 3.054 -2.221 -1.580", "H 2.408 3.086 -0.514", "H -0.402 3.652 1.811"]}, "run_times": ["search by a learned potential (OrbMol-v2) plus a model of solvation, 3 runs (35 atoms): 367 to 855 s each on 32 vCPUs (AMD EPYC, Intel Xeon).", "convergence of saddles, with the descents to their ends, by B3LYP-D4 in C-PCM water, in PySCF, 12 runs (35 atoms): 528 to 4,073 s each on 16 vCPUs (AMD EPYC, Intel Xeon).", "relaxation of the lowest candidates by B3LYP-D4 in C-PCM water, in PySCF, 6 runs (35 atoms): 100 to 935 s each on 16 vCPUs (AMD EPYC, Intel Xeon).", "vibrations by B3LYP-D4 in C-PCM water, in PySCF, 12 runs (35 atoms): 1,247 to 2,087 s each on 32 vCPUs (AMD EPYC, Intel Xeon).", "def2-TZVPD single points in PySCF, in four functionals in SMD water, and in ωB97M-V also in C-PCM and a vacuum, 17 runs (35 atoms): 912 to 2,245 s each on 8 vCPUs (AMD EPYC, Intel Xeon).", "search by a learned potential (OrbMol-v2) plus a model of solvation, 4 runs (13 to 22 atoms): 35 to 848 s each on 16 vCPUs (AMD EPYC).", "relaxation of the lowest candidates by B3LYP-D4 in C-PCM water, in PySCF, 4 runs (3 to 14 atoms): 17 to 191 s each on 4 vCPUs (AMD EPYC).", "vibrations by B3LYP-D4 in C-PCM water, in PySCF, 3 runs (13 to 22 atoms): 110 to 332 s each on 16 vCPUs (AMD EPYC, Intel Xeon).", "relaxation of the lowest candidates by B3LYP-D4 in C-PCM water, in PySCF (22 atoms): 221 s on 8 vCPUs (AMD EPYC).", "search by a learned potential (OrbMol-v2) plus a model of solvation, 2 runs (3 to 4 atoms): 10 to 60 s each on 4 vCPUs (AMD EPYC).", "vibrations by B3LYP-D4 in C-PCM water, in PySCF, 2 runs (3 to 4 atoms): 7 to 13 s each on 4 vCPUs (AMD EPYC).", "def2-TZVPD single points in PySCF, in four functionals in SMD water, and in ωB97M-V also in C-PCM and a vacuum, 5 runs (3 to 22 atoms): 18 to 386 s each on 4 vCPUs (AMD EPYC, Intel Xeon)."]}